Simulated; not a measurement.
{"formula": "Sc3Zr2N4", "space_group": "C2/m", "property": "electric field gradients and quadrupole couplings", "method": {"name": "r²SCAN", "program": "dft", "known_error": "In our tests on 74 crystals, 83 quadrupole couplings of various elements lay typically 10% from the measured ones, and within 25% four times in five, though small ones can be far off."}, "notes": ["The gradients are for atoms at rest. Vzz is the tensor's principal value of largest size. A coupling is the size of eQVzz/h, for the isotope's tabulated quadrupole moment Q (Stone, IAEA, INDC(NDS)-0833, 2021). A site's number counts its element's sites in the structure's order."], "caution": "Some of these results are doubtful; see the notes after them.", "structure": {"cell": {"a": 10.682, "b": 3.228, "c": 7.879, "beta": 120.06}, "sites": [["Sc", "2a", 0, 0, 0], ["Sc", "4i", 0.2063, 0, 0.81], ["Zr", "4i", 0.3942, 0, 0.6097], ["N", "4i", 0.2, 0, 0.2962], ["N", "4i", 0.401, 0, 0.1025]], "relaxed_in": "r²SCAN", "starting_structure": "a calculated one from the Alexandria database"}, "values": {"sites": {"Sc1": {"Vzz_1e21_V_per_m2": -1.07, "asymmetry": 0.2, "Vzz_axis": "towards a neighbouring N", "isotope": "45Sc", "quadrupole_coupling_size_MHz": 5.67, "highest_NQR_line_MHz": 1.21}, "Sc2": {"Vzz_1e21_V_per_m2": 1.17, "asymmetry": 0.48, "Vzz_axis": "towards a neighbouring N", "isotope": "45Sc", "quadrupole_coupling_size_MHz": 6.23, "highest_NQR_line_MHz": 1.3}, "Zr": {"Vzz_1e21_V_per_m2": -6.64, "asymmetry": 0.03, "isotope": "91Zr", "quadrupole_coupling_size_MHz": 28.3, "highest_NQR_line_MHz": 8.48}, "N1": {"Vzz_1e21_V_per_m2": -0.16, "asymmetry": 0.72, "isotope": "14N", "quadrupole_coupling_size_MHz": 0.08, "highest_NQR_line_MHz": 0.075}, "N2": {"Vzz_1e21_V_per_m2": -0.98, "asymmetry": 0.16, "isotope": "14N", "quadrupole_coupling_size_MHz": 0.485, "highest_NQR_line_MHz": 0.383}}}, "ground_state": {"method": "r²SCAN", "program": "dft", "energy_above_hull_meV_per_atom": 65, "magnetic_order": "none"}, "notes_on_the_results": {"notes": ["At Zr, N1 and N2, a coarser mesh of k-points may change the gradient by up to a quarter, or by 0.04 × 10²¹ V/m² where it is small."]}, "run_times": {"this_property": ["r²SCAN single point with electric field gradients, 2 runs (9 atoms): 15 s (1,701 k-points) and 27 s (3,456 k-points) on 16 vCPUs (AMD EPYC)."]}}